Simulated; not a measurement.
{"formula": "Li2IrPdN", "space_group": "P4/mmm", "property": "orbital make-up of the electronic states", "method": {"name": "r²SCAN, with Löwdin's projections of the states", "program": "our DFT code", "known_error": "In our tests on 61 crystals, our DFT code and VASP agreed within 0.05 eV on a centre and 1 point on a share nine times in ten, but another choice of orbitals often changes a share by 10 to 60% of itself, and typically moves a centre by 0.1 eV, or by 0.3 for an early metal's d and 0.7 for a metal's p."}, "notes": ["Our DFT code projects the states on free atoms' orbitals, made orthogonal by Löwdin's method, and our own script averages over energy, so counts and shares are approximate.", "A shell's centre is the mean energy of the middle 80% of its filled states, over all its element's atoms, and its marks are the means around their 10% and 90% points. Its count includes its share of the bonds, so a formally empty shell has one too.", "What a shell has below the lowest energy that is counted, as in the 2s bands of N, O and F, is left out, so its count can be short.", "Energies are from the Fermi level, and states are counted down to −12 eV. A shell may have gaps between its marks, so its centre is a mean and needn't be a level. Weight in a distant band can pull a mark far out, and the centre too.", "Densities of states are of both spins, and are converged to about 5%, except beside narrow peaks and in dips. Those at the Fermi level are averaged over about 0.1 eV, so beside a steep edge they take in its tail.", "The rest of the states lies in shells that aren't named, such as most elements' outer s, or in no orbital, as between the atoms. Most metals' empty p shells aren't projected on, so their neighbours' counts and shares take in part of that weight.", "These states are calculated without spin–orbit coupling, which would split Ir 5d."], "values": {"filled_shells": {"Ir 5d": {"electrons_per_atom": 7.6, "centre_eV": -3.28, "lower_mark_eV": -6.6, "upper_mark_eV": -0.9}, "Pd 4d": {"electrons_per_atom": 9.5, "centre_eV": -2.2, "lower_mark_eV": -3.9, "upper_mark_eV": -1.1}, "N 2p": {"electrons_per_atom": 4.3, "centre_eV": -5.48, "lower_mark_eV": -7.9, "upper_mark_eV": -2.1}}, "states_at_the_fermi_level_per_eV_per_atom": 0.26, "mean_states_per_eV_per_atom_in_ranges_from_the_fermi_level": {"−1.5 to 0 eV": 0.61, "−0.3 to 0 eV": 0.26, "0 to 0.3 eV": 0.26, "0 to 1.5 eV": 0.27}, "shares_at_the_fermi_level_percent": {"Ir 5d": 38, "Pd 4d": 20, "N 2p": 17, "the rest": 25}, "states_at_the_fermi_level_per_eV_per_atom_of_its_element": {"Ir 5d": 0.49, "Pd 4d": 0.26, "N 2p": 0.22}}, "structure": {"cell": {"a": 4.009, "c": 3.74}, "sites": [["Li", "2e", 0, 0.5, 0.5], ["Ir", "1a", 0, 0, 0], ["Pd", "1c", 0.5, 0.5, 0], ["N", "1b", 0, 0, 0.5]], "relaxed_in": "r²SCAN", "starting_structure": "a calculated one from the Alexandria database"}, "ground_state": {"method": "r²SCAN", "program": "our DFT code", "energy_above_hull_meV_per_atom": 20, "magnetic_order": "none"}, "notes_on_the_results": {"notes": ["Within 1.5 eV of the Fermi level the density of states, per eV and atom and averaged over about 0.1 eV, is highest (1.12) at −1.30 eV. It stays above half of that from −2.98 to −0.83 eV, which reaches beyond those 1.5 eV. Within 1.5 eV of the Fermi level it is lowest (0.24) at +0.95 eV."]}, "run_times": {"this_property": ["Our DFT code, r²SCAN single point with density of states (5 atoms, 810 k-points, 4,608-point k-mesh for the density of states): 27 s on 4 vCPUs (Intel Xeon)."]}}